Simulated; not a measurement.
{"formula": "LaMgB3O7", "space_group": "Cmme", "property": "Seebeck coefficient against doping and temperature", "of": {"carriers": "holes"}, "method": {"name": "Boltzmann equation at a constant relaxation time, on HSE06's bands with spin–orbit coupling", "program": "The DFT code and BoltzTraP2 26.3.1", "known_error": "In our only tests with gaps over 1 eV in r²SCAN, on three oxides and TiCoSb, whose gaps reach 2.2 eV, it fell short of all 14 measured coefficients, typically by a third. Our tests had bands that were fitted to HSE06's levels at fewer k-points."}, "notes": ["Each mass is that of one parabolic band with as many holes and the same conductivity or Seebeck coefficient.", "The values without an axis are for grains of all orientations side by side.", "While one sign of carrier conducts, the coefficient depends on how the relaxation time changes with energy, and not on its length. The second set of values has scattering in proportion to the density of states, which in doped crystals missed measurements by more, nearly always falling short, and sometimes had the wrong sign.", "Doping only moves the Fermi level in the static crystal's bands, which is crude at 10²¹ per cm³. Phonon drag and polarons are left out, and whether the crystal can be so doped or so heated isn't calculated.", "The remaining notes are on the crystal's structure and ground state.", "The gap in r²SCAN is typically 20 to 30% too narrow, by our tests."], "caution": "Some of these results are doubtful; see the notes after them.", "values": {"net_doping_per_cm3": [1e+18, 1e+19, 1e+20, 1e+21], "seebeck_coefficient_microvolt_per_K": {"300 K": [726, 528, 333, 158], "600 K": [834, 635, 438, 246], "900 K": [887, 689, 490, 295]}, "seebeck_coefficient_with_scattering_by_density_of_states_microvolt_per_K": {"300 K": [642, 444, 250, 83], "600 K": [760, 562, 365, 180], "900 K": [837, 638, 441, 251]}, "seebeck_coefficient_by_axis_microvolt_per_K": {"a": {"300 K": [792, 594, 397, 205], "600 K": [888, 690, 492, 297], "900 K": [928, 730, 532, 334]}, "b": {"300 K": [703, 504, 310, 137], "600 K": [799, 600, 403, 210], "900 K": [847, 649, 450, 254]}, "c": {"300 K": [725, 527, 330, 147], "600 K": [817, 618, 421, 228], "900 K": [872, 674, 476, 280]}}, "conductivity_over_relaxation_time_1e18_per_ohm_m_s": {"300 K": [0.0063, 0.063, 0.62, 5.4], "600 K": [0.0042, 0.042, 0.41, 3.9], "900 K": [0.0033, 0.033, 0.33, 3.2]}, "conductivity_over_relaxation_time_by_axis_1e18_per_ohm_m_s": {"a": {"300 K": [0.0042, 0.042, 0.43, 4.8], "600 K": [0.0045, 0.045, 0.45, 4.5], "900 K": [0.0045, 0.045, 0.45, 4.5]}, "b": {"300 K": [0.012, 0.12, 1.2, 9.1], "600 K": [0.0063, 0.063, 0.62, 5.5], "900 K": [0.0041, 0.041, 0.41, 3.8]}, "c": {"300 K": [0.0029, 0.029, 0.28, 2.5], "600 K": [0.0018, 0.017, 0.17, 1.6], "900 K": [0.0013, 0.013, 0.13, 1.2]}}, "fermi_level_below_the_valence_band_top_eV": {"300 K": [-0.15, -0.09, -0.03, 0.04], "600 K": [-0.38, -0.26, -0.14, -0.01], "900 K": [-0.62, -0.45, -0.27, -0.08]}, "conductivity_mass_in_electron_masses": {"300 K": [4.4, 4.4, 4.5, 5.2], "600 K": [6.7, 6.8, 6.8, 7.3], "900 K": [8.5, 8.5, 8.6, 8.9]}, "seebeck_mass_in_electron_masses": {"300 K": [6.0, 6.1, 6.1, 6.6], "600 K": [7.0, 7.0, 7.0, 7.1], "900 K": [7.0, 7.0, 7.0, 7.0]}, "highest_power_factor_over_relaxation_time_1e10_W_per_m_K2_s": {"300 K": 14, "600 K": 24, "900 K": 28}, "doping_at_that_power_factor_per_cm3": {"300 K": 1e+21, "600 K": 1e+21, "900 K": 1e+21}, "seebeck_coefficient_at_that_power_factor_microvolt_per_K": {"300 K": 158, "600 K": 246, "900 K": 295}, "gap_of_these_bands_eV": 6.09}, "structure": {"cell": {"a": 8.055, "b": 11.858, "c": 4.594}, "sites": [["La", "4e", 0.25, 0.25, 0], ["Mg", "4c", 0, 0, 0], ["B", "4b", 0.25, 0, 0.5], ["B", "8m", 0, 0.135, 0.4589], ["O", "4g", 0, 0.25, 0.3239], ["O", "8m", 0, 0.1385, 0.7629], ["O", "16o", 0.1476, 0.0755, 0.3158]], "relaxed_in": "r²SCAN", "starting_structure": "a guess, made by putting other elements into another crystal's structure, and relaxing or resizing it with learned potentials"}, "ground_state": {"method": "r²SCAN", "program": "dft", "energy_above_hull_meV_per_atom": 1, "magnetic_order": "none"}, "notes_on_the_results": {"notes": ["HSE06's levels were calculated at every k-point. A rough fit to them, from r²SCAN's bands, served only to choose the first of those k-points.", "The bands have a gap of 6.09 eV, against a gap of 4.92 eV in r²SCAN with spin–orbit coupling. HSE06 places f bands only roughly, so these results would be unreliable if the narrow f bands of La lay near a band edge, which this calculation doesn't tell.", "Within 0.3 eV of their top, the valence bands have maxima at Γ (one valley), at Γ (one valley, 0.05 eV lower), at the zone-boundary point k = (0, 1, 0) (one valley, 0.07 eV lower), at the zone-boundary point k = (0, 0, 0.5) (one valley, 0.15 eV lower) and further off at other points. Here k is in the reciprocal axes of the conventional cell. Valleys with a barrier of under 15 meV between them count as one. Where two bands cross, the interpolation can make the crossing look like a valley.", "The sums count the calculated bands' states within 1.2 eV of the band edges, with BoltzTraP2's limit on the Fermi function's argument (fd._FD_XMAX) set to 60. For the second set, our script finds the mean squared velocity at each energy in bins of 0.005 meV, on up to eight randomly shifted k-meshes.", "BoltzTraP2 interpolated the bands from 129 k-points that symmetry leaves distinct, and misses further points near the edges by about 2 meV. As a check, the sums were repeated with those further points in the interpolation, with other random shifts. That changes the given tables of Seebeck coefficients and conductivities by 2% or less, with a coefficient's size taken as at least 86 μV/K and at most 500.", "The highest power factor is sought among the dopings of 10¹⁷ to 10²¹ per cm³ that give the coefficient the carriers' own sign, and leave the Fermi level within 0.5 eV of the gap. At 300, 600 and 900 K it is still rising at one of those limits."]}, "run_times": {"this_property": ["r²SCAN+SOC single point with band energies, 5 runs (24 atoms, 54 k-points): from 9 s (bands at 8 k-points) to 36 s (bands at 81 k-points) on 16 vCPUs (AMD EPYC), summing to 1.9 min.", "Gaussian-process model of a hybrid's correction to the bands, 4 runs: 1 to 3 s each on 4 vCPUs (Intel Xeon), summing to 7 s.", "HSE06+SOC single point with band energies, 3 runs (24 atoms, 16 k-points, light settings): from 1.7 min (bands at 12 k-points) to 2.4 min (bands at 18 k-points) on 16 vCPUs (AMD EPYC), summing to 6.1 min.", "HSE06+SOC single point with band energies, 3 runs (24 atoms, 16 k-points, light settings): from 3.6 min (bands at 7 k-points) to 12 min (bands at 85 k-points) on 16 vCPUs (Intel Xeon), summing to 26 min.", "BoltzTraP2, band interpolation and Boltzmann transport, 2 runs (24 atoms, 14 bands): 27 s (129 irreducible k-points) and 28 s (161 irreducible k-points) on 4 vCPUs (AMD EPYC).", "BoltzTraP2, band interpolation and search for valleys (24 atoms, 14 bands, 129 irreducible k-points): 3 s on 4 vCPUs (AMD EPYC).", "Together these used 9.2 vCPU-hours."]}}